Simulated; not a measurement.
{"defect": "a vacancy of O", "passivant": "2 F", "place": "2.0 Å into the amorphous HfO₂ from interface 1, monolayer WSe₂ under amorphous HfO₂", "stack": "amorphous HfO₂ on monolayer WSe₂", "series": ["the passivants of one O vacancy (at O132, a vacancy of O) in a stack of amorphous HfO₂ on monolayer WSe₂, by the passivant"], "model": "The clean cell has 210 atoms and is 13.2 × 11.4 Å in the plane. It repeats 6 Å of monolayer WSe₂ and 14 Å of amorphous HfO₂, with no vacuum. The periodic stack alternates unstrained monolayer WSe₂ with amorphous HfO₂, whose outermost O atoms are 12 Å apart, across van der Waals gaps. Two Se atoms have weak bonds, of 3.2 and 3.3 Å, to exposed Hf. The oxide's faces have 2.7 hydroxyl groups per nm². The oxide was melted and quenched alone, between flat walls, on the learned potential NEP89, and then annealed on the learned potential PET-MAD, while a restraint kept the film from polarising along the normal. This one was chosen from 8 that r²SCAN+rVV10 relaxed, by their energies, gaps, built-in fields and odd coordinations. r²SCAN+rVV10 aged it by keeping whichever of 126 local disturbances lowered it, and relaxed its atoms and its period. It is one model of many possible local structures.", "method": "Plane-wave PAW DFT in our DFT code, with waves that fade out about a cutoff of 510 eV and end at 561, the one k-point (¼, ¼, ¼) and 0.01 eV of Gaussian smearing. The meta-GGA r²SCAN and the screened hybrid HSE06 each relaxed all the atoms, at a fixed lattice. In this stack r²SCAN has rVV10 and HSE06 has D3(BJ), and the others have no dispersion. In the model that corrects for periodic images, the sheet has its bulk crystal's permittivities over one layer's spacing, and a further 0.6 Å of vacuum, with smoothed edges, parts it from the insulator on each side. That width was fitted to the far atoms' potentials in 58 charged states of such stacks with glasses, and in five with h-BN. The learned potential PET-MAD, which knows no charge, relaxed 36 starts of the bare defect and 54 with the passivant, and proposed their forms. Rough neutral single points, and then the relaxed states' orbitals, suggested which charges could be stable with the Fermi level between about -1.6 and 3.2 eV on HSE06's scale below. No charge past ±4 was tried, nor past ±2 in a cell that differs from the clean one only by an O atom or an added H. r²SCAN relaxed the likeliest forms, and any that were built by rule, with the charge +2, +1 or 0 when bare and 0 with the passivant. In each charge that the bare defect or the passivated one held, it also relaxed any new form among the lowest two that another learned potential found from those forms and 32 or more distortions. For the bare and the passivated defect that search had two rounds, whose starts and forms are counted together, repeats included. The second had more and other distortions, and handed up to twice as many forms to r²SCAN. HSE06 relaxed the lowest of them, and further starts. Each charge's lowest state was then solved again with a free spin and a search for lower electronic states. A charge counts only if it stays at the defect, and its periodic images are removed by this study's own solution of Komsa and Pasquarello's model for layered dielectrics. The single points are only of the charges that HSE06 holds. So small a cell can't show a shallow level. A layer's band edges are calculated apart, in the same functional on a k-mesh, and lined up by the potential at its inner atoms. They are the bulk material's, and lack a thin layer's confinement, though a monolayer's are those of the lone sheet. A crystal's have r²SCAN's shift from spin–orbit coupling, which nothing else has, and a glass's lie in the tails of its bands. No energy has vibrations or temperature.", "known_errors": "Against 10 measured activation energies of H₂'s reaction with dangling bonds and of the H's loss, with zero-point terms, HSE06 was 0.35 eV off on average (16% of their size). That missed our marks, but beat predicting no change between like cases. The others' mean misses were: HISS 0.36 eV (17%), r²SCAN 0.39 eV (18%). At the Si and Ge of a channel, its barriers counted from H₂ in the gas were on average 0.33 eV too low (21%), and its energies to free an H atom 0.48 eV too high (18%). Some of the measured barriers count from H₂ dissolved in the oxide, which could move that first error by 0.1 eV (6%) either way. Those are all in Si, SiGe, SiC or SiO₂, and no other material's, passivant's or step's energy was checked. r²SCAN's anharmonic X–H stretches were on average 2.6% from 12 measured ones, some of them on free surfaces. That failed our check, as it did no better between like cases than predicting no change. Against 10 measured levels of dangling bonds at Si and SiC under SiO₂, HSE06 was 0.58 eV off on average (28% of the gap). That failed our check, as it did no better between like cases than predicting no change. On Si its +1/0 levels were on average 0.31 eV too low (28%), and its 0/−1 levels 0.13 eV too high (12%). On SiC those of a C adatom over a second-layer C, which may not be the measured centre, were 2.01 eV too high (62%). Against 46 measured levels of main-group defects in bulk crystals, placed in the middle of such stacks' channels, HSE06 gave a value for 43, and was 0.13 eV off on average (7% of the gap). That missed our marks, but beat predicting no change between like cases. Against 24 measured levels of transition metals placed likewise, HSE06 was 0.18 eV off on average (13% of the gap). That passed our check. Against 9 measured levels in insulators, which are less surely assigned, HSE06 gave a value for 7, and was 0.54 eV off on average (8% of the insulator's calculated gap), mostly too low. That missed our marks, but beat predicting no change between like cases. Against 36 measured valence offsets at insulators, HSE06 was 0.73 eV off on average (36% of their size), mostly too low. That missed our marks, but beat predicting no change between like cases. HSE06's isotropic hyperfine couplings were a median of 22% from 9 measured ones. That missed our marks, but beat predicting no change between like cases. A 4×4 k-mesh moved r²SCAN's formation energies of seven defects by up to 0.03 eV (about 1%) in a stack on Si that is 12 Å wide, and a Si vacancy's by 0.18 eV (about 5%) in one of 11 Å. The search for forms had one round unless the method says two, and it can miss a lower one, above all in a glass. After one round, a harder search put some charge over 0.1 eV lower in r²SCAN in 18 of 70 random defects, by 0.55 eV on average (19% of those formation energies) and up to 1.3. After two, a third round did so in 8 of 50 others, by 0.47 eV on average (23% of those formation energies) and up to 1.0. A state with fewer than two unpaired electrons had our DFT code's light search for lower electronic states, and its standard one lowered none of 180 such states. In 139 defects, VASP's r²SCAN levels on the same structures differed by 0.02 eV on average (0.8% of the first layer's HSE06 gap). In 73 cases drawn at random, a wider search from another seed found a passivated form over 0.1 eV lower in r²SCAN for 21, by up to 3.44 eV (74% of its binding energy). In 69 cases, VASP's r²SCAN binding energy on the same structures differed by 0.03 eV on average (0.5%).", "notes": ["The lone interstitial: In HSE06's charge −1 it brings the new bonds Hf49–O130, Hf53–F211, Hf75–F211, Hf89–O161, Hf91–O163 and Hf96–F211. In charge −1 the atoms ended in different forms in HSE06 and r²SCAN, so part of their difference is one of structure.", "Bare: In HSE06's charge +2 a neighbouring O has moved into the vacant site and left its own, which makes another defect. So a level between such a charge and another joins two different defects.", "Bare: In HSE06 these atoms have left their sites in the clean stack, by up to 1.5 Å: in charge +2, O162. The energies and levels of such a charge include that rearrangement.", "Bare: No vacancy was annealed. An ionic glass can close up around an ionised one, so charge +2 may reach lower forms, which would raise its levels. In two bulk cells of amorphous IGZO, anneals gained 0.5 to 0.9 eV, though much of that may have been the glass's own ageing.", "Bare: The defect may have further levels in its own layer's wider gap, since a charge whose orbital lies in the bands of monolayer WSe₂ can't be kept on it here.", "Bare: At a level outside the gap of monolayer WSe₂, one of the two charges would in time give its carrier to those bands. It stays at the defect here, since this thin cell's gap is wider or its own atoms hold it.", "With the passivant: No other charge was run, as no form had an orbital at the defect that could take one in that range. This cell can't show a shallow level.", "With the passivant: The defect may have further levels in its own layer's wider gap, since a charge whose orbital lies in the bands of monolayer WSe₂ can't be kept on it here."], "conventions": "Edges, levels and orbitals count from each functional's own valence edge of monolayer WSe₂, where that layer comes nearest to the bare defect, though a lone interstitial inside that layer counts from the edge at its own place. A built-in field makes that edge vary with depth, which moves any energy that changes the charge. A binding energy is what it takes to remove the passivant, and a reaction energy is negative where passivation gives energy off. An energy at an edge or at mid-gap has the Fermi level there in monolayer WSe₂, and each defect in its lowest held charge. Atoms keep their numbers in the clean stack, added ones follow those, and z runs across the layers. Each near atom is at its periodic image nearest the defect, so a bond may cross the cell's edge. An IAO charge is an atom's charge in our DFT code's intrinsic atomic orbitals.", "band_edges_eV": {"HSE06": {"monolayer WSe₂": {"valence": 0.0, "conduction": 1.75}, "amorphous HfO₂": {"valence": -2.36, "conduction": 3.2}}, "HISS": {"monolayer WSe₂": {"valence": 0.0, "conduction": 1.82}, "amorphous HfO₂": {"valence": -2.89, "conduction": 3.46}}, "TASK": {"monolayer WSe₂": {"valence": 0.0, "conduction": 1.49}, "amorphous HfO₂": {"valence": -1.87, "conduction": 3.45}}, "r²SCAN": {"monolayer WSe₂": {"valence": 0.0, "conduction": 1.41}, "amorphous HfO₂": {"valence": -1.81, "conduction": 2.61}}}, "binding_energy_eV": {"against 2 free F atoms": {"with both in charge 0": {"HSE06": 12.95, "HISS": 13.03, "r²SCAN": 13.43}, "at the valence edge": {"HSE06": 9.26, "HISS": 9.16, "r²SCAN": 10.4}, "at mid-gap": {"HSE06": 11.01, "HISS": 10.97, "r²SCAN": 11.81}, "at the conduction edge": {"HSE06": 12.76, "HISS": 12.79, "r²SCAN": 13.22}}, "against 2 separate atoms of interstitial F, as found at one place 5.5 Å into the amorphous HfO₂": {"at the valence edge, where HSE06 gives that the charge −1": {"HSE06": 3.74, "r²SCAN": 3.72}, "at mid-gap, where HSE06 gives that the charge −1": {"HSE06": 3.74, "r²SCAN": 3.72}, "at the conduction edge, where HSE06 gives that the charge −1": {"HSE06": 3.74, "r²SCAN": 3.72}}}, "reaction_energy_at_mid-gap_eV": {"exchanging atoms with F₂ molecules": {"HSE06": -9.46, "HISS": -9.68, "r²SCAN": -10.08}, "from 2 HF, giving off H₂": {"HSE06": -3.65, "HISS": -3.6, "r²SCAN": -4.46}}, "effect on the gap of monolayer WSe₂": {"bare, it has the charge +2 across the gap, as a fixed charge or an ionised donor; with the passivant, it is neutral across the gap": ["HSE06", "HISS", "r²SCAN"]}, "lowest_held_charges_as_the_Fermi_level_rises_through_that_gap": {"bare": {"HSE06": ["+2"], "HISS": ["+2"], "TASK": ["+2"], "r²SCAN": ["+2"]}, "passivated": {"HSE06": ["0"], "HISS": ["0"], "r²SCAN": ["0"]}}, "charge_transition_levels_eV": {"bare": {"+2/0": {"HSE06": 1.84, "HISS": 1.94, "TASK": 2.02, "r²SCAN": 1.52}, "+1/0, which are never the lowest together in HSE06": {"HSE06": 1.61, "HISS": 1.72, "TASK": 1.75, "r²SCAN": 1.39}}, "passivated": "No deep level was found."}, "agreement_of_the_functionals": {"spread_of_the_binding_energy_at_mid-gap": "0.84 eV, or 8% of HSE06's binding energy", "all_give_the_reaction_with_the_elements_one_sign": true, "all_give_one_effect_on_the_gap": true}, "bare_at_mid-gap_in_HSE06": [{"charge": "+2", "net_spin_moment_mu_B": 0, "atoms": [{"atom": "Hf94", "bonds_angstrom": {"O185": 1.943, "O150": 1.953, "O136": 1.978, "O128": 2.02, "Se7": 3.169}, "iao_charge": 1.5, "iao_charge_in_the_clean_stack": 1.53}, {"atom": "Hf73", "bonds_angstrom": {"O185": 1.991, "O193": 2.036, "O197": 2.049, "O173": 2.064, "O157": 2.073, "O162": 2.434}, "iao_charge": 1.52, "iao_charge_in_the_clean_stack": 1.49}, {"atom": "Hf87", "bonds_angstrom": {"O107": 1.928, "O110": 2.066, "O176": 2.104, "O161": 2.182, "O197": 2.205, "O157": 2.263}, "iao_charge": 1.54, "iao_charge_in_the_clean_stack": 1.54}, {"atom": "Hf51", "bonds_angstrom": {"O195": 1.921, "O174": 2.068, "O189": 2.076, "O106": 2.121, "O140": 2.278, "O139": 2.336, "O126": 2.511}, "iao_charge": 1.57, "iao_charge_in_the_clean_stack": 1.57}, {"atom": "O122", "bonds_angstrom": {"Hf68": 1.944, "Hf86": 1.951}, "bond_angles_degrees": [111.3], "iao_charge": -0.72, "iao_charge_in_the_clean_stack": -0.77}, {"atom": "Hf62", "bonds_angstrom": {"O112": 1.979, "O166": 1.983, "O183": 2.052, "O138": 2.085, "O199": 2.152}, "iao_charge": 1.62, "iao_charge_in_the_clean_stack": 1.61}, {"atom": "O178", "bonds_angstrom": {"Hf67": 2.109, "Hf95": 2.156, "Hf65": 2.177}, "bond_angles_degrees": [93.1, 93.5, 136.5], "iao_charge": -0.82, "iao_charge_in_the_clean_stack": -0.86}, {"atom": "Hf64", "bonds_angstrom": {"O162": 1.99, "O188": 2.115, "O141": 2.121, "O159": 2.18, "O193": 2.182, "O194": 2.27}, "iao_charge": 1.65, "iao_charge_in_the_clean_stack": 1.61}], "distances_across_the_defect_angstrom": {"Hf73–Hf87": 3.23, "Hf94–Hf73": 3.52, "Hf94–Hf87": 4.57}, "new_bonds_angstrom": {"Hf64–O194": 2.27, "Hf72–O199": 2.59, "Hf73–O162": 2.43, "Hf91–O163": 2.54}, "broken_bonds_angstrom": {"Hf51–O122": 3.51, "Hf62–O178": 3.16, "Hf64–O101": 2.84, "Hf64–O109": 2.98, "Hf65–O183": 2.93, "Hf68–O185": 4.14, "Hf80–O194": 3.69, "Hf86–O162": 3.92}, "largest_move_of_a_host_atom_angstrom": {"within 5 Å": 1.83, "beyond": 0.98}, "included_correction_for_periodic_images_eV": 0.18}], "passivated_in_HSE06": [{"charge": "0", "net_spin_moment_mu_B": 0, "atoms": [{"atom": "F211", "bonds_angstrom": {"Hf94": 2.11, "Hf73": 2.28}, "bond_angles_degrees": [101.3], "iao_charge": -0.52}, {"atom": "F212", "bonds_angstrom": {"Hf74": 2.161, "Hf73": 2.249}, "bond_angles_degrees": [100.9], "iao_charge": -0.54}, {"atom": "Hf94", "bonds_angstrom": {"O150": 1.95, "O136": 1.981, "O128": 1.995, "F211": 2.11, "O185": 2.183, "Se7": 3.294}, "iao_charge": 1.55, "iao_charge_in_the_clean_stack": 1.53}, {"atom": "Hf73", "bonds_angstrom": {"O185": 2.03, "O193": 2.037, "O197": 2.106, "O157": 2.116, "O173": 2.13, "F212": 2.249, "F211": 2.28}, "iao_charge": 1.6, "iao_charge_in_the_clean_stack": 1.49}, {"atom": "Hf87", "bonds_angstrom": {"O107": 1.922, "O110": 2.098, "O161": 2.123, "O176": 2.158, "O197": 2.174, "O157": 2.206}, "iao_charge": 1.51, "iao_charge_in_the_clean_stack": 1.54}, {"atom": "Hf62", "bonds_angstrom": {"O166": 2.009, "O112": 2.024, "O138": 2.029, "O183": 2.066, "O199": 2.195, "O170": 2.601}, "iao_charge": 1.61, "iao_charge_in_the_clean_stack": 1.61}, {"atom": "O178", "bonds_angstrom": {"Hf67": 2.13, "Hf95": 2.167, "Hf65": 2.196}, "bond_angles_degrees": [92.5, 92.8, 135.6], "iao_charge": -0.83, "iao_charge_in_the_clean_stack": -0.86}, {"atom": "Hf65", "bonds_angstrom": {"O190": 1.974, "O144": 2.041, "O187": 2.09, "O125": 2.168, "O178": 2.196, "O177": 2.212}, "iao_charge": 1.56, "iao_charge_in_the_clean_stack": 1.55}], "distances_across_the_defect_angstrom": {"Hf73–Hf87": 3.26, "Hf94–Hf73": 3.39, "Hf94–Hf87": 4.66}, "new_bonds_angstrom": {"Hf72–O199": 2.46, "Hf73–F211": 2.28, "Hf73–F212": 2.25, "Hf74–F212": 2.16, "Hf91–O163": 2.39, "Hf94–F211": 2.11}, "broken_bonds_angstrom": {"Hf62–O178": 3.02, "Hf65–O183": 2.84, "Hf80–O163": 2.92}, "largest_move_of_a_host_atom_angstrom": {"within 5 Å": 0.45, "beyond": 0.44}, "included_correction_for_periodic_images_eV": 0.0, "near_atoms_angstrom": {"F211": [-0.47, 0.84, -0.14], "Hf73": [-0.42, -0.75, 1.49], "F212": [0.83, -1.74, -0.11], "O185": [-0.68, 0.71], "O197": [1.63, -0.48, 1.89], "O157": [-0.12, 1.1, 2.47], "Hf94": [-2.53, 1.29, -0.22], "Hf87": [1.78, 1.65, 1.5], "O193": [-0.31, -2.77, 1.74], "O107": [2.65, 2.03, -0.17], "Se18": [0.33, 0.19, -3.33], "O176": [0.48, 3.38, 1.38], "O136": [-2.52, 2.43, 1.4], "O173": [-1.14, -1.32, 3.41], "Hf74": [1.62, -3.43, 0.99], "Hf58": [-1.06, 2.94, 2.72], "O159": [0.0, -4.32, -0.14], "O110": [3.63, 0.96, 2.21], "O150": [-3.03, 3.0, -1.0], "O128": [-4.36, 0.52, -0.01], "Se7": [-2.95, 0.21, -3.3], "O182": [2.11, -2.89, 2.99], "Se46": [1.96, -2.69, -3.32], "O174": [3.59, -3.11, 0.68], "O161": [2.96, 3.23], "H203": [0.12, -5.05, -0.75], "O199": [3.57, -2.21, 5.27], "O138": [6.3, -2.22, 4.84], "O183": [3.71, -1.52, 7.65], "O144": [1.93, -3.59, 7.75], "Hf62": [5.3, -2.31, 6.6], "O170": [5.29, -4.62, 5.41], "O177": [1.37, -1.37, 8.88], "O112": [6.19, -0.6, 7.21], "O125": [0.48, -3.53, -9.72], "O187": [3.46, -1.44, -9.69], "Hf65": [2.48, -3.11, 9.66], "O166": [-6.45, -3.34, 7.56], "O190": [2.73, -4.66, -9.27], "O178": [4.39, -3.95, 8.97], "Hf67": [4.0, 5.6, 9.9], "Hf95": [6.44, -3.91, 9.67]}}], "higher_forms_with_the_passivant": {"charge 0": {"r²SCAN": [{"eV_higher": 0.26, "net_spin_moment_mu_B": 0, "new_bonds_angstrom": {"Hf73–F211": 2.14, "Hf87–F211": 2.21, "Hf94–F211": 2.52, "Hf94–F212": 1.91}}, {"eV_higher": 0.4, "net_spin_moment_mu_B": 0, "new_bonds_angstrom": {"Hf64–O194": 2.58, "Hf73–F211": 2.22, "Hf87–F212": 2.31, "Hf94–F211": 2.24, "Hf94–F212": 2.21}, "broken_bonds_angstrom": {"Hf80–O194": 3.22}}, {"eV_higher": 1.08, "net_spin_moment_mu_B": 0, "new_bonds_angstrom": {"Hf73–F211": 2.36, "Hf87–F211": 2.33, "Hf87–F212": 1.96, "Hf94–F211": 2.13}, "broken_bonds_angstrom": {"Hf87–O161": 3.05}}]}}, "run_times": ["r²SCAN relaxation in our DFT code, 27 runs (209 to 211 atoms): 117 to 1,653 s each on 16 vCPUs (AMD EPYC, AMD EPYC 9755, Intel Xeon).", "search of the defect's forms with the learned potential PET-MAD, 6 runs (209 to 211 atoms): 155 to 414 s each on 16 vCPUs (AMD EPYC).", "r²SCAN single point with a search for lower states in our DFT code, 6 runs (209 to 211 atoms): 329 to 674 s each on 32 vCPUs (AMD EPYC, Intel Xeon).", "r²SCAN rough single points on the proposed forms in our DFT code, 12 runs (209 to 211 atoms): 162 to 601 s each on 16 vCPUs (AMD EPYC, AMD EPYC 9755, Intel Xeon, Intel Xeon 6975P-C, Intel Xeon Platinum 8488C).", "relaxations with a learned potential, and not DFT, 10 runs (209 to 211 atoms): 3 to 21 s each on one shared H100.", "r²SCAN relaxation in our DFT code, 7 runs (209 to 211 atoms): 15 to 38 s each on one H100.", "r²SCAN single point with a search for lower states in our DFT code (209 atoms): 33 s on one H100.", "HSE06 relaxation in our DFT code (210 atoms): 37 s on one H200.", "HSE06 single point with a search for lower states in our DFT code (210 atoms): 66 s on one H200.", "HSE06 relaxation in our DFT code, 5 runs (209 to 211 atoms): 25 to 60 s each on one H100.", "HSE06 single point with a search for lower states in our DFT code, 5 runs (209 to 211 atoms): 64 to 77 s each on one H100.", "HISS single point with a search for lower states in our DFT code, 4 runs (209 to 211 atoms): 83 to 99 s each on one H100.", "HISS single point with a search for lower states in our DFT code (210 atoms): 122 s on one H200.", "TASK single point with a search for lower states in our DFT code, 3 runs (209 atoms): 24 to 40 s each on one H100.", "TASK single point with a search for lower states in our DFT code (210 atoms): 364 s on 32 vCPUs (AMD EPYC).", "HSE06 relaxation in our DFT code, 2 runs (211 atoms): 554 to 620 s each on 32 vCPUs (AMD EPYC, Intel Xeon)."]}